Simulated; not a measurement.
{"formula": "C30H22N6", "space_group": "P-1", "property": "Bader charges", "method": {"name": "r²SCAN+rVV10, with Bader's analysis of the density", "program": "our DFT code", "known_error": "In our tests on over 100 crystals, our DFT code's and VASP's mean charges of an element differed by 0.01 e in the median, and by about 0.3 e at most, in perchlorates, where our DFT code's match a calculation with all the electrons."}, "notes": ["Sites are numbered by element in the order of the structure's list, and are given only where an element's atoms differ by 0.05 e or more.", "A Bader charge is not an oxidation state: in a salt it's usually smaller, and in an alloy it also counts how the atoms share the space.", "Our own script averages the atoms' charges, and gives any maximum of the density on a bond between two like atoms of a non-metal or metalloid to those atoms."], "caution": "The crystal's structure or ground state is in some doubt; see the notes after the results.", "values": {"mean_charges_e": {"C": 0.19, "H": 0.11, "N": -1.35}, "charges_of_unlike_sites_e": {"C1": -0.07, "C2": -0.06, "C3": -0.01, "C4": 0.86, "C5": 0.22, "C6": 0.85, "C7": 0.03, "C8": 0.44, "C9": 0.0, "C10": -0.05, "C11": -0.06, "C12": 0.27, "C13": 0.46, "C14": 0.02, "C15": -0.04, "H1": 0.06, "H2": 0.05, "H3": 0.14, "H4": 0.08, "H5": 0.1, "H6": 0.17, "H7": 0.13, "H8": 0.12, "H9": 0.14, "H10": 0.11, "H11": 0.11}, "mean_basin_volumes_Å3": {"C": 10.6, "H": 5.8, "N": 18.9}}, "structure": {"cell": {"a": 7.739, "b": 7.963, "c": 10.61, "alpha": 112.68, "beta": 103.64, "gamma": 92.98}, "sites": [["C", "2i", 0.0066, 0.1425, 0.1289], ["C", "2i", 0.0368, 0.8299, 0.9953], ["C", "2i", 0.0448, 0.9711, 0.1276], ["C", "2i", 0.094, 0.767, 0.2561], ["C", "2i", 0.0964, 0.9432, 0.2588], ["C", "2i", 0.1619, 0.0938, 0.3889], ["C", "2i", 0.2539, 0.8242, 0.6101], ["C", "2i", 0.3254, 0.6768, 0.6271], ["C", "2i", 0.3332, 1.0026, 0.7063], ["C", "2i", 0.3274, 0.459, 0.0077], ["C", "2i", 0.3513, 0.4823, 0.8894], ["C", "2i", 0.4497, 0.4535, 0.2478], ["C", "2i", 0.4524, 0.1229, 0.167], ["C", "2i", 0.4818, 0.0285, 0.8193], ["C", "2i", 0.4756, 0.4766, 0.119], ["H", "2i", 0.0116, 0.2565, 0.2284], ["H", "2i", 0.068, 0.6963, 0.9892], ["H", "2i", 0.1368, 0.797, 0.5219], ["H", "2i", 0.193, 0.4277, 0.0144], ["H", "2i", 0.2338, 0.4666, 0.8037], ["H", "2i", 0.2711, 0.5337, 0.5572], ["H", "2i", 0.2801, 0.1193, 0.6923], ["H", "2i", 0.3071, 0.4305, 0.2409], ["H", "2i", 0.3369, 0.1135, 0.0825], ["H", "2i", 0.4514, 0.835, 0.104], ["H", "2i", 0.4828, 0.4253, 0.6554], ["N", "2i", 0.0873, 0.6177, 0.2517], ["N", "2i", 0.2162, 0.2253, 0.4957], ["N", "2i", 0.4705, 0.7056, 0.7367]], "relaxed_in": "r²SCAN+rVV10", "starting_structure": "a measured one from the Crystallography Open Database"}, "ground_state": {"method": "r²SCAN+rVV10", "program": "our DFT code", "energy_above_hull_meV_per_atom": 263, "magnetic_order": "none"}, "notes_on_the_results": {"notes": ["The basins leave out 4% of the cell, where the density is under 0.001 electrons per bohr³.", "The remaining notes are on the crystal's structure and ground state.", "In our tests on crystals of molecules, so narrow a gap in r²SCAN+rVV10 was typically 25 to 40% narrower than HSE06's, which may itself be too narrow."]}, "run_times": {"this_property": ["Our DFT code, r²SCAN+rVV10 single point with Bader charges (58 atoms, 72 k-points): 35 s on 16 vCPUs (AMD EPYC)."]}}